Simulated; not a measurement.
{"formula": "EuFe4Al8", "space_group": "I4/mmm", "property": "magnetic ground state among collinear orders", "method": {"name": "r²SCAN", "program": "dft", "known_error": "On metals of V to Ni other than oxides and halides in our tests, it told rightly whether a magnet has a net moment or is an antiferromagnet in 82 of 96, made strong magnets' net moments 14% too large on average, and gave moments to 13 of 22 that have no magnetic order. Its competing phases and elements may have used one too. Put on one zero, their energies agreed within 0.13 meV per atom in nine of ten, but about one magnetic run in fifty ended in another state."}, "notes": ["The moments are spins alone, and a site's is that within a sphere whose radius is about 0.4 of its atom's shortest bond.", "A label such as Al1 counts that element's sites, in the structure's order.", "Moments that are too large can reverse the polarisation's sign, as they do in iron.", "r²SCAN puts Eu's filled 4f levels too high, which narrows the gap of a compound of divalent Eu or closes it, and its volume can be 5% too small. It also binds trivalent Eu too weakly, by about 0.6 eV for each Eu atom beyond its usual error, in our test against measurement.", "In our tests r²SCAN made most magnetic metals' net moments too large, a few by over half. A weak moment can be several times too large, and even a large one may not be real."], "caution": "Some of these results are doubtful; see the notes after them.", "values": {"magnetic_order": "ferrimagnetic", "kind_of_order_is_decided_in_this_method": true, "net_moment_μB_per_formula_unit": 0.92, "magnetisation_T": 0.055, "site_moments_μB": {"Eu": -6.68, "Fe": 2.14, "Al1": -0.04, "Al2": -0.04}, "spin_polarisation_at_fermi_level_percent": -52, "list_of_orders": [{"order": "the ground state's order (spins opposed in none of the Fe–Fe pairs at 2.50 Å, none at 4.41 Å, none at 5.01 Å and all of the Eu–Fe pairs at 3.36 Å)", "energy_meV_per_magnetic_atom": -19.1}, {"order": "spins opposed in none of the Fe–Fe pairs at 2.50 Å, half at 4.41 Å, none at 5.01 Å and half of the Eu–Fe pairs at 3.36 Å", "energy_meV_per_magnetic_atom": -1.0}, {"order": "parallel spins", "energy_meV_per_magnetic_atom": 0}, {"order": "spins opposed in all of the Fe–Fe pairs at 2.50 Å, all at 4.41 Å, none at 5.01 Å and half of the Eu–Fe pairs at 3.36 Å", "energy_meV_per_magnetic_atom": 188}]}, "structure": {"cell": {"a": 8.8, "c": 5.015}, "sites": [["Eu", "2a", 0, 0, 0], ["Fe", "8f", 0.25, 0.25, 0.25], ["Al", "8i", 0.3421, 0, 0], ["Al", "8j", 0.2747, 0.5, 0]], "relaxed_in": "r²SCAN", "starting_structure": "a calculated one from the Materials Project"}, "measured": ["The measured magnetic order of its Fe atoms is antiferromagnetic, with the Eu moments also ordered, from susceptibility and Mössbauer spectra, at low temperature (Felner and Nowik, Solid State Communications, 1978).", "A real order can be non-collinear, or repeat over a longer distance than any of the few arrangements that are calculated."], "ground_state": {"method": "r²SCAN", "program": "dft", "energy_above_hull_meV_per_atom": 0}, "notes_on_the_results": {"notes": ["By their coarse meshes of k-points, the list's energies can be several meV off.", "The polarisation is averaged over about 0.1 eV, and is negative since it favours the minority spin.", "Spins are parallel out to 2.51 Å, and opposed in all of the Eu–Fe pairs at 3.35 Å and in none of the Fe–Fe pairs at 4.40 Å.", "This is the lowest state found from 16 collinear starts. The list's distances and energies, per Eu or Fe atom, are from rougher runs with fewer k-points, on the structure relaxed from parallel spins. With the two compared states relaxed and with the full k-points, this state lies 20 meV per Eu or Fe atom below parallel spins. The list leaves out further states, from +4.4 up."]}}